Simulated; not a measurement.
{"formula": "LiSnSbCl6", "space_group": "P312", "property": "Mössbauer parameters", "of": {"nucleus": "121Sb"}, "method": {"name": "r²SCAN+rVV10", "program": "dft", "known_error": "In our tests its isomer shifts missed 16 measured ones by 0.5 mm/s on average, and its quadrupole couplings missed 83 measured ones of various elements, three of them Sb's, by 10% in the median."}, "notes": ["The parameters are for atoms at rest. Velocities are for the γ ray of 37.13 keV. The coupling is eQVzz, for the ground level's tabulated quadrupole moment Q of −543 mb (Stone, IAEA, INDC(NDS)-0833, 2021).", "The isomer shift is against InSb, from the density at the nucleus by a straight line that is fitted to the measured shifts of 16 sites. In our tests that line put InSb itself at +0.47 mm/s, and not at zero. How well it ranks similar crystals hasn't been tested.", "Spin–orbit coupling is left out, which can move the gradients at and beside Sn and Sb. In our tests it moved some heavy elements' by next to nothing, and Bi's in Bi₂Se₃ by over half.", "The remaining notes are on the crystal's structure and ground state.", "The gap of a halide in r²SCAN+rVV10 is typically 25 to 35% too narrow, by our tests.", "With spin–orbit coupling a gap in r²SCAN+rVV10 is usually too narrow, so it needn't be nearer the real one than the gap without."], "structure": {"cell": {"a": 6.624, "c": 6.169}, "sites": [["Li", "1a", 0, 0, 0], ["Sn", "1d", "1/3", "2/3", 0.5], ["Sb", "1e", "2/3", "1/3", 0], ["Cl", "6l", 0.3223, 0.0145, 0.2407]], "relaxed_in": "r²SCAN+rVV10", "starting_structure": "a calculated one from the Alexandria database"}, "values": {"sites": {"Sb": {"isomer_shift_mm_per_s": -10.7, "quadrupole_coupling_mm_per_s": -0.52, "Vzz_1e21_V_per_m2": 1.2, "asymmetry": 0, "Vzz_axis": "along c"}}}, "ground_state": {"method": "r²SCAN+rVV10", "program": "dft", "energy_above_hull_meV_per_atom": 53, "magnetic_order": "none"}, "notes_on_the_results": {"notes": ["By Löwdin's projections, Sb's valence shell holds 1.95 s and 1.92 p electrons, of which the p orbital along the axis of Vzz holds 0.63 electrons, and the two across it 0.64 each on average. These counts move charge from anions to cations, so they compare only between sites with like neighbours, and to about 0.03 electron. In our tests an imbalance of under 0.2 electron followed the gradient poorly. In a few test crystals an s electron was worth about −19 mm/s of shift, and a p electron +1."]}, "run_times": {"this_property": ["r²SCAN+rVV10 single point with electric field gradients (9 atoms, 192 k-points): 26 s on 4 vCPUs (Intel Xeon).", "r²SCAN+rVV10 single point (9 atoms, 192 k-points): 35 s on 4 vCPUs (Intel Xeon).", "Together these used 4.1 vCPU-minutes."]}}